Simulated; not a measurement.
{"formula": "BiSb3Te6", "space_group": "R-3m", "property": "point defect", "of": {"defect": "Tb on Bi's site"}, "method": {"name": "r²SCAN+rVV10 supercell at one k-point, searched from several starting structures in PBEsol, corrected for its size, and set against HSE06's band edges, with the 4f electrons of Tb held in the core, as many as Tb³⁺ has", "program": "VASP 6.6.1, with our DFT code for the band edges and the permittivity, and pydefect 0.10.1 for the correction", "known_error": "This sort of defect wasn't checked systematically, but donors' levels deeper than 0.1 eV were 0.4 eV from measured ones on average, and anion vacancies' 0.6 eV; any level at which the 4f shell of Tb gains or loses an electron is missing, and so is any charge that needs one; formation energies were 0.5 eV off for Schottky and Frenkel pairs, nearly all in halides, and a like calculation of neutral oxygen vacancies was 0.8 eV off."}, "notes": ["The 4f electrons of Tb are held in the core, so any band edge, level or trapping that they would bring is left out.", "An electron that might trap itself beside it wasn't sought. Only the nearest neighbours are listed, so longer bonds may be left out.", "The remaining notes are on the crystal's structure and ground state.", "The ground state's band edges weren't searched for again with spin–orbit coupling, so its gap with that may be too wide. The ground state's two gaps alone don't show whether spin–orbit coupling has inverted the bands.", "Without spin–orbit coupling, the gap in r²SCAN+rVV10 of a compound of Pb, Bi or Po can be far wider than the real one, as it is in PbTe and Bi₂Te₃.", "With spin–orbit coupling a gap in r²SCAN+rVV10 is usually too narrow, unless the bands are inverted, so it needn't be nearer the real one than the gap without."], "caution": "Some of these results are doubtful; see the notes after them.", "structure": {"cell": {"a": 8.628, "c": 31.106}, "sites": [["Bi", "6c", 0, 0, 0.3984], ["Sb", "18h", 0.1659, 0.8341, 0.9363], ["Te", "3a", 0, 0, 0], ["Te", "6c", 0, 0, 0.2162], ["Te", "9e", 0.5, 0, 0], ["Te", "18h", 0.1621, 0.8379, 0.1192]], "relaxed_in": "r²SCAN+rVV10", "starting_structure": "an ordered model of a disordered alloy, made by putting other elements into a structure from the Materials Project or the Crystallography Open Database and relaxing it with the learned potential PET-OMat"}, "values": {"host_band_gap_eV": 0.52, "stable_charges": [0], "transition_levels": [], "formation_energy_with_fermi_level_at_valence_band_top_eV": {"0": 0.43}, "formation_energy_with_fermi_level_in_mid_gap_eV": 0.43, "growth_for_these_energies": {"favours_the_defect": "most", "chemical_potentials_from_elements_at_0_K_eV": {"Tb": -3.91, "Bi": -0.41}, "in_equilibrium_with": ["solid Sb₂Te₃ from the Materials Project", "solid Sb₈Te₉", "solid Tb₅Te₉ from the Materials Project"]}}, "ground_state": {"method": "r²SCAN+rVV10", "program": "our DFT code", "energy_above_hull_meV_per_atom": 0, "magnetic_order": "none"}, "notes_on_the_results": {"notes": ["Charges from +2 to −2 were calculated, in a supercell of 60 atoms whose images lie 11.5 Å apart. There, at one mean-value k-point, away from Γ, VASP relaxed 13 defect structures with PBEsol, and then, with r²SCAN+rVV10, the best at each charge that the defect held. A relaxation stops, often at its first step in the second functional, once it is predicted to gain under 4 meV more in the first or 8 meV in the second, and that gain is counted. One that runs out of steps may have up to 50 meV left. The size correction (after Kumagai and Oba) uses a static permittivity of 26 to 154 by axis, from our DFT code's perturbation theory with r²SCAN. That functional gives this crystal a direct gap of only 0.39 eV, so the permittivity is a rough one, from a coarse k-mesh that avoids the points of high symmetry.", "Aligned by the mean electrostatic potential, HSE06's valence-band top lies 0.12 eV below r²SCAN+rVV10's, and its conduction-band bottom 0.04 eV above r²SCAN+rVV10's, whose gap is 0.36 eV with the supercell's settings. These values leave out spin–orbit coupling, which narrows the ground state's gap by 0.20 eV. Unless it is said below, a deep level stays put while those edges move, so its depth changes by that edge's shift.", "The defect is neutral at every Fermi level, with no level in the gap.", "At a charge of 0, it has 6 Te at 3.08 Å, where Bi had 6 Te at 3.06 to 3.21 Å."]}, "run_times": {"this_property": ["Our DFT code, r²SCAN single point (20 atoms, 16 k-points): 11 s on 4 vCPUs (AMD EPYC).", "Our DFT code, r²SCAN single point (20 atoms, 108 k-points): 8 s on 16 vCPUs (AMD EPYC).", "Our DFT code, r²SCAN single point with band energies, 3 runs (20 atoms, 49 k-points): from 10 s (bands at 14 k-points) to 16 s (bands at 39 k-points) on 16 vCPUs (AMD EPYC), summing to 37 s.", "Our DFT code, r²SCAN single point with band energies (20 atoms, 36 k-points, bands at 4 k-points): 14 s on 4 vCPUs (AMD EPYC).", "Our DFT code, HSE06 single point with band energies (20 atoms, 25 k-points, bands at 5 k-points): 3.6 min on 32 vCPUs (AMD EPYC).", "Our DFT code, r²SCAN DFPT permittivity and Born charges with their ground state (20 atoms, 16 k-points): 5.5 min on 16 vCPUs (AMD EPYC).", "Our DFT code, r²SCAN DFPT Γ-point phonons with their ground state (20 atoms, 16 k-points): 32 min on 16 vCPUs (AMD EPYC).", "pydefect, finite-size charge corrections, 12 runs: 2 to 3 s each on 4 vCPUs (Intel Xeon), summing to 29 s.", "Its runs, timed or not, include those on the perfect crystal, and any on an element, but not those behind its hull of competing phases."]}}